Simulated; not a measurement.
{"material": "IrSn on ZnO(10-10)", "family": "contacts to zinc oxide and gallium oxide", "design": {"semiconductor": "ZnO", "face": "(10-10)", "contact": "IrSn"}, "name": "IrSn on ZnO(10-10)", "semiconductor": "ZnO", "semiconductor_face": "(10-10)", "contact": "IrSn", "contact_structure": "relaxed from COD 1522618", "contact_space_group": "P6_3/mmc", "spin": "none, so any magnetic order is left out", "terminating_element": null, "segregated_element": null, "method": "Periodic cells of alternating semiconductor and contact, each with two interfaces and its own orientation of the contact, which takes the strain. The learned potential PET-MAD chose each cell's endings and arrangement. Our DFT code then relaxed all but the semiconductor's middle in r²SCAN (PAW, 480 eV). A barrier joins r²SCAN's Fermi level to the bulk's HSE06 band edges through the electrostatic potential in that middle, with spin–orbit coupling in the valence edge. It and the interface energy are means of the cell's two interfaces. The interface energy is against the bulk semiconductor and the strained contact, whose strain energy is the learned potential's, at the chemical potentials given, which are in the middle of any range that is left free, and against the pure element for any added atoms. That with no reservoir has each cell at the potentials that favour it least, of those that the two crystals allow. A relaxation has settled once its forces are under 0.12 eV/Å and the next step promises under 0.03 eV, or once they are under 0.35 eV/Å and two steps have gained under 0.03 eV.", "check_against_measurements": {"summary": "This method failed its comparison with measurements on such contacts. Against published electron barriers of 28 contacts on ZnO and β-Ga₂O₃, it was 0.57 eV off (root mean square), and 0.28 eV too low on average. The difference between two contacts was 0.75 eV off, which is worse than the 0.25 eV of predicting none, as it makes barriers vary with the metal far more than measured ones do. Compounds and interface energies are unchecked. That comparison came before the search was made to favour stoichiometric faces, and a rerun of most of its cases was still worse than predicting none. The calculated gaps of ZnO and β-Ga₂O₃ are only 2.50 and 4.19 eV, against a measured 3.35 (as quoted in Allen's thesis, University of Canterbury, 2008) and 4.88 (as quoted by Mock et al., Physical Review B 96, 245205, 2017), so hole barriers are probably too low. So these values are this method's, and aren't known to be a real contact's.", "properties": {}}, "notes": ["with one cell, the barrier is that of the arrangement found, and another search could give a different one", "every interface is clean and at 0 K; the search lets the outer 3 to 4 Å of each crystal mix, which for a reactive metal can take up most or all of the contact, as that may be only 11 Å thick", "the search is short and can miss the lowest arrangement, and the barriers have no image lowering or band bending", "the k-mesh is shifted to leave out the zone's centre, so states at a band's very edge aren't sampled; a negative barrier means that the Fermi level lies in the band, and its size is rough", "VASP supplied the band edges' small steps from the k-mesh to the true extrema, and the spin–orbit shift", "in choosing the cells, any more or less O than a stoichiometric face has was priced at whichever end of the semiconductor's range of chemical potentials favours it least"], "caution": "Some of these results are doubtful; see the notes after them.", "electron_barrier_eV": -0.01, "hole_barrier_eV": 2.51, "hse06_band_gap_eV": 2.5, "interface_energy_J_per_m2": 1.16, "interface_energy_with_no_reservoir_J_per_m2": 1.35, "values_are": "means over the cells", "cells_without_a_result": 0, "barrier_standard_error_eV": 0.27, "barrier_standard_error_is": "from the 0.27 eV by which such a contact's cells usually scatter", "chemical_potentials_against_the_elements_eV": {"Zn": -1.64, "O": -1.64, "Ir": -0.32, "Sn": -0.32}, "cells": [{"contact_face": "(0001)", "contact_strains_percent": [4.8, -6.2], "area_angstrom2": 67.7, "formula": "Ir25O64Sn30Zn64", "electron_barrier_eV": -0.01, "hole_barrier_eV": 2.51, "interface_energy_J_per_m2": 1.16, "k_mesh": [4, 4, 1], "largest_force_eV_per_angstrom": 0.086, "relaxation_settled": true, "thickest_mixed_layer_angstrom": 0.0, "contact_atoms": 55, "contact_atoms_over_3.6_angstrom_from_the_semiconductors": 41, "structure_from_the_learned_potential": {"lattice_angstrom": [[-6.478, 0.0, 0.0], [-3.239, -10.451, 0.0], [1.677, 0.495, 38.693]], "species": ["Sn", "Sn", "Sn", "Sn", "Sn", "Ir", "Ir", "Ir", "Ir", "Ir", "Sn", "Sn", "Sn", "Sn", "Sn", "Zn", "Zn", "O", "O", "Zn", "O", "O", "Zn", "O", "O", "O", "O", "Zn", "Zn", "Zn", "Zn", "Zn", "Zn", "O", "O", "Zn", "Zn", "O", "O", "O", "O", "O", "O", "Zn", "Zn", "Zn", "Zn", "Zn", "O", "Zn", "O", "Zn", "O", "Zn", "O", "Zn", "O", "Zn", "O", "Zn", "O", "Zn", "O", "Zn", "O", "Zn", "O", "Zn", "O", "Zn", "O", "Zn", "O", "Zn", "O", "Zn", "O", "Zn", "O", "Zn", "O", "Zn", "O", "Zn", "O", "Zn", "O", "Zn", "O", "Zn", "O", "Zn", "O", "Zn", "O", "Zn", "O", "Zn", "O", "Zn", "O", "Zn", "O", "Zn", "O", "Zn", "O", "Zn", "O", "Zn", "O", "Zn", "Zn", "Zn", "Zn", "O", "O", "O", "O", "O", "O", "Zn", "Zn", "O", "Zn", "O", "Zn", "Zn", "Zn", "Zn", "Zn", "O", "O", "O", "O", "Zn", "O", "Zn", "O", "O", "O", "Zn", "Zn", "Sn", "Sn", "Sn", "Sn", "Sn", "Ir", "Ir", "Ir", "Ir", "Ir", "Sn", "Sn", "Sn", "Sn", "Sn", "Ir", "Ir", "Ir", "Ir", "Ir", "Sn", "Sn", "Sn", "Sn", "Sn", "Ir", "Ir", "Ir", "Ir", "Ir", "Sn", "Sn", "Sn", "Sn", "Sn", "Ir", "Ir", "Ir", "Ir", "Ir"], "cartesian_positions_angstrom": [[-3.446, -9.791, -15.364], [-3.473, -5.708, -15.291], [-6.671, -3.599, -15.072], [-3.402, -1.469, -14.999], [-6.566, -7.763, -14.87], [-5.853, -1.356, -13.79], [-2.564, -7.777, -13.804], [-2.585, -3.73, -13.687], [-5.335, -9.931, -13.393], [-5.374, -5.504, -13.317], [-7.848, -5.834, -12.587], [-7.844, -9.76, -12.618], [-1.474, -1.858, -12.344], [-4.598, -7.74, -12.208], [-4.711, -3.094, -12.278], [-4.973, -5.292, -10.53], [-4.944, -10.271, -10.476], [-4.801, -2.135, -10.295], [-1.574, -1.924, -10.233], [-4.903, -0.131, -10.189], [-4.814, -7.297, -10.172], [-8.057, -7.134, -10.178], [-1.685, -5.259, -9.87], [-3.302, -9.874, -9.39], [-3.396, -4.621, -9.37], [-6.447, -4.608, -9.334], [-6.506, -9.87, -9.335], [-6.449, -2.64, -9.309], [-3.18, -2.649, -9.306], [-6.511, -7.887, -9.3], [-3.13, -7.9, -9.296], [-0.03, -0.016, -7.471], [-3.297, -5.258, -7.444], [-6.466, -1.996, -7.476], [-3.226, -2.005, -7.473], [-3.231, -0.024, -7.443], [-6.456, -5.257, -7.427], [-3.23, -7.23, -7.455], [-6.466, -7.229, -7.451], [-1.639, -4.616, -6.581], [-8.112, -9.84, -6.565], [-4.862, -9.836, -6.534], [-4.87, -4.589, -6.517], [-4.849, -2.611, -6.519], [-8.088, -7.856, -6.512], [-4.849, -7.859, -6.516], [-1.607, -2.633, -6.525], [-1.621, -5.216, -4.668], [-8.096, -7.196, -4.672], [-4.858, -5.228, -4.637], [-4.857, -7.203, -4.672], [-8.099, -10.442, -4.663], [-4.857, -1.97, -4.675], [-4.858, -10.453, -4.647], [-1.618, -1.983, -4.683], [-3.239, -7.831, -3.74], [-3.239, -9.811, -3.74], [-6.478, -7.831, -3.74], [-6.478, -9.811, -3.74], [-6.478, -2.605, -3.74], [-6.478, -4.585, -3.74], [-3.239, -2.605, -3.74], [-3.239, -4.585, -3.74], [-6.478, -5.218, -1.87], [-6.478, -7.198, -1.87], [-3.239, -5.218, -1.87], [-3.239, -7.198, -1.87], [-6.478, -10.444, -1.87], [-3.239, -1.973, -1.87], [-3.239, -10.444, -1.87], [-6.478, -1.973, -1.87], [-8.097, -7.831, -0.935], [-8.097, -9.811, -0.935], [-4.858, -7.831, -0.935], [-4.858, -9.811, -0.935], [-4.858, -2.605, -0.935], [-4.858, -4.585, -0.935], [-1.619, -2.605, -0.935], [-1.619, -4.585, -0.935], [-4.858, -5.218, 0.935], [-4.858, -7.198, 0.935], [-1.619, -5.218, 0.935], [-8.097, -7.198, 0.935], [-4.858, -10.444, 0.935], [-1.619, -1.973, 0.935], [-8.097, -10.444, 0.935], [-4.858, -1.973, 0.935], [-6.478, -7.831, 1.87], [-6.478, -9.811, 1.87], [-3.239, -7.831, 1.87], [-3.239, -9.811, 1.87], [-3.239, -2.605, 1.87], [-3.239, -4.585, 1.87], [-6.478, -2.605, 1.87], [-6.478, -4.585, 1.87], [-3.239, -5.218, 3.74], [-3.239, -7.198, 3.74], [-6.478, -5.218, 3.74], [-6.478, -7.198, 3.74], [-3.239, -10.444, 3.74], [-6.478, -1.973, 3.74], [-6.478, -10.444, 3.74], [-3.239, -1.973, 3.74], [-4.856, -7.827, 4.664], [-4.86, -9.807, 4.673], [-8.098, -7.838, 4.648], [-8.098, -9.82, 4.682], [-1.619, -2.614, 4.637], [-1.621, -4.59, 4.674], [-4.856, -2.601, 4.669], [-4.859, -4.581, 4.672], [-4.87, -0.014, 6.525], [-8.109, -5.239, 6.521], [-4.869, -5.238, 6.512], [-1.629, 0.007, 6.518], [-1.606, -1.971, 6.515], [-8.094, -7.216, 6.534], [-4.844, -7.222, 6.565], [-4.838, -1.997, 6.58], [-6.489, -4.609, 7.455], [-3.252, -4.612, 7.461], [-6.498, -2.637, 7.427], [-6.486, -7.854, 7.443], [-6.489, -9.836, 7.473], [-3.18, -2.638, 7.442], [-3.25, -9.825, 7.472], [-3.209, -7.844, 7.472], [-3.359, -5.272, 9.305], [-6.443, -5.263, 9.304], [-3.296, -0.029, 9.307], [-6.507, -0.017, 9.305], [-6.453, -7.244, 9.334], [-6.511, -1.986, 9.333], [-3.073, -2.002, 9.365], [-3.179, -7.246, 9.39], [-4.79, -2.611, 9.868], [-4.907, -4.491, 10.196], [-4.818, -7.962, 10.177], [-1.667, -4.679, 10.171], [-8.143, -9.755, 10.226], [-4.914, -9.967, 10.294], [-8.014, -7.657, 10.476], [-1.502, -2.68, 10.529], [-1.747, -0.492, 12.267], [-1.868, -5.15, 12.203], [-8.227, -9.711, 12.341], [-5.1, -7.186, 12.619], [-5.091, -3.275, 12.554], [-1.083, -2.923, 13.316], [-7.609, -7.341, 13.389], [-3.874, -1.163, 13.636], [-3.898, -5.203, 13.797], [-3.844, -9.225, 13.804], [-6.373, -5.152, 14.864], [-6.295, -9.341, 15.004], [-6.266, -1.032, 15.041], [-3.002, -3.133, 15.282], [-3.003, -7.208, 15.364], [-7.132, -3.117, 16.445], [-4.019, -0.982, 16.475], [-4.053, -9.365, 16.556], [-7.1, -7.216, 16.428], [-4.223, -5.171, 16.589], [-1.731, -0.998, 17.905], [-8.194, -9.327, 17.848], [-4.958, -7.306, 18.052], [-1.799, -5.149, 17.809], [-4.968, -3.072, 18.029], [-7.316, -3.068, 19.303], [-4.013, -0.977, 19.313], [-3.924, -9.379, 19.405], [-7.322, -7.22, 19.256], [-3.954, -5.217, 19.434], [-6.271, -0.996, 20.811], [-6.284, -9.338, 20.639], [-2.991, -7.288, 20.885], [-6.309, -5.124, 20.657], [-3.08, -3.106, 20.796], [-7.262, -3.065, 22.169], [-3.944, -0.989, 22.148], [-4.148, -9.331, 22.256], [-7.048, -7.238, 22.104], [-4.149, -5.228, 22.264]]}, "structure_relaxed_in_r2scan": {"lattice_angstrom": [[-6.478, 0.0, 0.0], [-3.239, -10.451, 0.0], [1.7, 0.481, 38.669]], "species": ["Sn", "Sn", "Sn", "Sn", "Sn", "Ir", "Ir", "Ir", "Ir", "Ir", "Sn", "Sn", "Sn", "Sn", "Sn", "Zn", "Zn", "O", "O", "Zn", "O", "O", "Zn", "O", "O", "O", "O", "Zn", "Zn", "Zn", "Zn", "Zn", "Zn", "O", "O", "Zn", "Zn", "O", "O", "O", "O", "O", "O", "Zn", "Zn", "Zn", "Zn", "Zn", "O", "Zn", "O", "Zn", "O", "Zn", "O", "Zn", "O", "Zn", "O", "Zn", "O", "Zn", "O", "Zn", "O", "Zn", "O", "Zn", "O", "Zn", "O", "Zn", "O", "Zn", "O", "Zn", "O", "Zn", "O", "Zn", "O", "Zn", "O", "Zn", "O", "Zn", "O", "Zn", "O", "Zn", "O", "Zn", "O", "Zn", "O", "Zn", "O", "Zn", "O", "Zn", "O", "Zn", "O", "Zn", "O", "Zn", "O", "Zn", "O", "Zn", "O", "Zn", "Zn", "Zn", "Zn", "O", "O", "O", "O", "O", "O", "Zn", "Zn", "O", "Zn", "O", "Zn", "Zn", "Zn", "Zn", "Zn", "O", "O", "O", "O", "Zn", "O", "Zn", "O", "O", "O", "Zn", "Zn", "Sn", "Sn", "Sn", "Sn", "Sn", "Ir", "Ir", "Ir", "Ir", "Ir", "Sn", "Sn", "Sn", "Sn", "Sn", "Ir", "Ir", "Ir", "Ir", "Ir", "Sn", "Sn", "Sn", "Sn", "Sn", "Ir", "Ir", "Ir", "Ir", "Ir", "Sn", "Sn", "Sn", "Sn", "Sn", "Ir", "Ir", "Ir", "Ir", "Ir"], "cartesian_positions_angstrom": [[-3.458, -9.783, -15.311], [-3.449, -5.699, -15.274], [-6.692, -3.6, -15.052], [-3.428, -1.484, -15.028], [-6.544, -7.756, -14.898], [-5.845, -1.37, -13.812], [-2.492, -7.768, -13.814], [-2.613, -3.699, -13.664], [-5.393, -9.916, -13.358], [-5.348, -5.468, -13.313], [-7.816, -5.8, -12.644], [-7.869, -9.746, -12.574], [-1.469, -1.826, -12.364], [-4.557, -7.718, -12.259], [-4.72, -3.066, -12.262], [-4.978, -5.29, -10.547], [-4.967, -10.246, -10.517], [-4.8, -2.119, -10.268], [-1.572, -1.9, -10.234], [-4.91, -0.114, -10.173], [-4.802, -7.28, -10.191], [-8.054, -7.134, -10.107], [-1.69, -5.25, -9.959], [-3.326, -9.867, -9.381], [-3.388, -4.613, -9.372], [-6.459, -4.6, -9.343], [-6.501, -9.864, -9.314], [-6.458, -2.628, -9.326], [-3.165, -2.64, -9.328], [-6.485, -7.881, -9.315], [-3.142, -7.893, -9.302], [-0.037, -0.013, -7.49], [-3.297, -5.254, -7.478], [-6.467, -1.994, -7.47], [-3.222, -2.006, -7.469], [-3.227, -0.024, -7.454], [-6.457, -5.255, -7.463], [-3.235, -7.226, -7.437], [-6.455, -7.226, -7.438], [-1.638, -4.617, -6.578], [-8.115, -9.839, -6.561], [-4.862, -9.836, -6.52], [-4.871, -4.591, -6.52], [-4.848, -2.613, -6.533], [-8.084, -7.851, -6.528], [-4.847, -7.859, -6.517], [-1.606, -2.637, -6.534], [-1.621, -5.219, -4.685], [-8.095, -7.2, -4.665], [-4.858, -5.227, -4.655], [-4.857, -7.202, -4.658], [-8.099, -10.442, -4.678], [-4.857, -1.972, -4.67], [-4.857, -10.457, -4.655], [-1.618, -1.987, -4.674], [-3.239, -7.831, -3.74], [-3.239, -9.811, -3.74], [-6.478, -7.831, -3.74], [-6.478, -9.811, -3.74], [-6.478, -2.605, -3.74], [-6.478, -4.585, -3.74], [-3.239, -2.605, -3.74], [-3.239, -4.585, -3.74], [-6.478, -5.218, -1.87], [-6.478, -7.198, -1.87], [-3.239, -5.218, -1.87], [-3.239, -7.198, -1.87], [-6.478, -10.444, -1.87], [-3.239, -1.973, -1.87], [-3.239, -10.444, -1.87], [-6.478, -1.973, -1.87], [-8.097, -7.831, -0.935], [-8.097, -9.811, -0.935], [-4.858, -7.831, -0.935], [-4.858, -9.811, -0.935], [-4.858, -2.605, -0.935], [-4.858, -4.585, -0.935], [-1.619, -2.605, -0.935], [-1.619, -4.585, -0.935], [-4.858, -5.218, 0.935], [-4.858, -7.198, 0.935], [-1.619, -5.218, 0.935], [-8.097, -7.198, 0.935], [-4.858, -10.444, 0.935], [-1.619, -1.973, 0.935], [-8.097, -10.444, 0.935], [-4.858, -1.973, 0.935], [-6.478, -7.831, 1.87], [-6.478, -9.811, 1.87], [-3.239, -7.831, 1.87], [-3.239, -9.811, 1.87], [-3.239, -2.605, 1.87], [-3.239, -4.585, 1.87], [-6.478, -2.605, 1.87], [-6.478, -4.585, 1.87], [-3.239, -5.218, 3.74], [-3.239, -7.198, 3.74], [-6.478, -5.218, 3.74], [-6.478, -7.198, 3.74], [-3.239, -10.444, 3.74], [-6.478, -1.973, 3.74], [-6.478, -10.444, 3.74], [-3.239, -1.973, 3.74], [-4.856, -7.828, 4.678], [-4.86, -9.809, 4.667], [-8.098, -7.842, 4.656], [-8.098, -9.823, 4.674], [-1.619, -2.614, 4.654], [-1.621, -4.59, 4.664], [-4.856, -2.604, 4.686], [-4.86, -4.585, 4.668], [-4.87, -0.018, 6.534], [-8.108, -5.239, 6.528], [-4.872, -5.235, 6.53], [-1.628, 0.004, 6.53], [-1.603, -1.974, 6.518], [-8.095, -7.215, 6.519], [-4.842, -7.221, 6.559], [-4.836, -2.0, 6.579], [-6.497, -4.607, 7.451], [-3.248, -4.609, 7.45], [-6.495, -2.637, 7.462], [-6.491, -7.853, 7.453], [-6.491, -9.836, 7.464], [-3.176, -2.637, 7.475], [-3.249, -9.823, 7.465], [-3.202, -7.841, 7.49], [-3.346, -5.265, 9.32], [-6.466, -5.254, 9.331], [-3.302, -0.019, 9.32], [-6.498, -0.007, 9.32], [-6.46, -7.235, 9.31], [-6.49, -1.98, 9.341], [-3.071, -1.993, 9.368], [-3.159, -7.24, 9.379], [-4.776, -2.598, 9.952], [-4.905, -4.486, 10.149], [-4.812, -7.952, 10.16], [-1.68, -4.661, 10.202], [-8.14, -9.73, 10.22], [-4.912, -9.959, 10.268], [-7.994, -7.626, 10.518], [-1.483, -2.677, 10.552], [-1.743, -0.474, 12.266], [-1.915, -5.098, 12.279], [-8.249, -9.692, 12.346], [-5.12, -7.202, 12.567], [-5.083, -3.284, 12.622], [-1.057, -2.871, 13.318], [-7.599, -7.326, 13.352], [-3.868, -1.13, 13.623], [-3.984, -5.267, 13.826], [-3.855, -9.236, 13.822], [-6.405, -5.154, 14.902], [-6.289, -9.338, 15.0], [-6.249, -1.005, 15.074], [-3.028, -3.146, 15.229], [-2.989, -7.236, 15.355], [-7.168, -3.094, 16.442], [-3.97, -0.998, 16.475], [-4.079, -9.33, 16.588], [-7.096, -7.231, 16.445], [-4.185, -5.186, 16.589], [-1.713, -0.981, 17.942], [-8.201, -9.349, 17.828], [-4.946, -7.267, 18.091], [-1.775, -5.156, 17.824], [-4.954, -3.072, 17.988], [-7.277, -3.083, 19.282], [-4.027, -0.983, 19.293], [-3.926, -9.349, 19.415], [-7.324, -7.259, 19.248], [-3.937, -5.17, 19.435], [-6.286, -1.012, 20.777], [-6.287, -9.361, 20.621], [-2.995, -7.282, 20.87], [-6.298, -5.164, 20.628], [-3.05, -3.072, 20.781], [-7.233, -3.098, 22.135], [-3.98, -0.973, 22.109], [-4.119, -9.361, 22.234], [-7.055, -7.257, 22.084], [-4.1, -5.21, 22.244]]}}], "notes_on_the_results": {"notes": ["at electron barriers under 0.37 eV the Fermi level is inside r²SCAN's own conduction band, whose electrons may hold the barrier up", "the search could add or remove atoms at the chemical potentials given, as if from a reservoir, and the interface energy includes what that gained; had the two crystals been their only source, with pure elements left over, the same cells would give 1.35 J/m², or less if those elements reacted in turn"]}, "run_times": ["structure search with the learned potential PET-MAD (183 atoms): 842 s on 16 vCPUs (Intel Xeon).", "r²SCAN relaxation in our DFT code (183 atoms): 266 s on 16 vCPUs (Intel Xeon).", "r²SCAN single point in our DFT code (183 atoms): 1,921 s on 16 vCPUs (AMD EPYC)."]}